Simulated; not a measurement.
{"subject": "Diffusion of one Ag adatom on Ge(100)-(2×1), with one H on each dimer atom", "series": ["Adatoms on Ge(100)-(2×1), with one H on each dimer atom, in which the adatom changes"], "substrate": "The cell has Ge₅₆H₂₄ and one adatom, in 11.31 × 11.31 Å at 90°, and is 26.2 Å high. The slab was cut from the bulk crystal, with 7 atomic layers and an H-capped back. The lowest 2 layers and their H are held. Its lattice constants are r²SCAN+rVV10's. The clean slab was relaxed in each semilocal method, also from one random shake, which found nothing lower by over 0.02 eV.", "method": {"r²SCAN+rVV10": "Plane-wave PAW in the DFT code, with a cutoff of 510 eV (the middle of a smooth one), 2 × 2 k-points shifted off Γ, Gaussian smearing of 0.01 eV extrapolated to zero, and a dipole correction. Spin is collinear, with a free moment. Each site and saddle is converged to 0.03 eV/Å on DFT's own forces, and each saddle's DFT curvature along its path is negative or nearly zero, unless a doubt says otherwise. Forces had an SCF tolerance of 1e-6 eV an atom, which is looser than the default. Each energy had the default, and the program's search for lower electronic states.", "rev-vdW-DF2": "Converged in the same way in the same cell, with a cutoff of 510 eV. r²SCAN+rVV10's points didn't give its barriers, so it had a search of its own, from those paths.", "PBEsol": "Converged in the same way in the same cell, with a cutoff of 510 eV. r²SCAN+rVV10's points didn't give its barriers, so it had a search of its own, from those paths.", "HSE06+D3(BJ)": "Single points on r²SCAN+rVV10's structures, at 510 eV, with the search for lower electronic states. D3 has its published weights, under which its coefficients can jump along a path, so the barriers are HSE06's without it. Only each route's highest saddle was repeated.", "search": "The learned potential PET-MAD-S v1.6.0, corrected to this case's 118 r²SCAN+rVV10 points, proposed the structures. From 16 unlike places it found 6 sites and traced 11 paths between sites. Exchange with the surface's atoms isn't covered. Every energy here is DFT's, but which sites a saddle joins, and the stability of each point in other directions, rest on that corrected potential. Two uncorrected potentials also relaxed starts on and between the surface's caps. DFT tried 4 proposals of theirs, which gave no site under the lowest until then. One more round let routes stop at minima beneath the surface that lie above the lowest site, and gave no clearly lower route on the corrected potential.", "left_out": "The energies have no zero-point or thermal part, and no spin–orbit coupling. The cell is neutral, and the surface has no defects but those named."}, "known_errors": ["Against 87 measured barriers on flat faces, mostly of metals, r²SCAN+rVV10's median error is 26% (0.08 eV), more often too high than too low, which misses our mark of 20%. Between cases that share an adatom or a substrate and differ by over 0.1 eV, it has the right order in 169 of 186 pairs, with a mean error of 47% of the mean difference. The measurements have errors too, and those of different laboratories sometimes differ severalfold. Only 9 of them aren't on metals (Ge(001), Si(001), TiO2(110), graphene), and there the median error is 31% (0.09 eV), or 26% in PBEsol.", "Against 26 measured adsorption energies of metal atoms, nearly all on metals, r²SCAN+rVV10's median error is 26% (0.53 eV; always guessing the measured median gives 15%), and it binds too strongly in 21. That misses our mark of 10%.", "A harder search from other starts, begun on another potential, was made for 19 random cases of this sort (4 slower ones, on the less symmetric faces above all, had not ended, and may do worse). It changed 1 of 18 barriers by over 0.03 eV (+0.12 eV), and 3 more had a value in only one of the searches. Rearranged structures are only met by chance, and it met one over 0.1 eV below the usual search's lowest in 4 of those cases. In one its lowest site was 0.1 eV (3%) lower.", "Thicker or wider slabs of this sort weren't tried with an adatom."], "meanings": "An adsorption energy is from the clean slab and the free atom, and is negative where the atom binds. A barrier for hopping is the highest saddle on the lowest route that was found from the adatom's lowest site to a copy of it, less that site's energy. A structure counts as rearranged, and not as a site, if an atom of the slab has left its place, or if the adatom lies over 2 Å below where it would touch the slab from above (by covalent radii). Hydrogen isn't counted in that height, and at a site the hydrogens may have turned, and one may have left its atom, by up to 4.2 Å.", "doubts": ["Some of these results are doubtful; see the notes after them."], "energies_eV": {"barrier for hopping, in the easiest direction": {"r²SCAN+rVV10": 0.149, "rev-vdW-DF2": 0.172, "PBEsol": 0.322, "HSE06": 0.018}, "barrier for hopping, in any other direction": {"r²SCAN+rVV10": 0.572, "rev-vdW-DF2": 0.512, "PBEsol": 0.563, "HSE06": 0.356}, "adsorption energy": {"r²SCAN+rVV10": -1.207, "rev-vdW-DF2": -1.086, "PBEsol": -1.45, "HSE06+D3(BJ)": -1.033}, "adsorption energy in a structure with a surface bond to H opened": {"r²SCAN+rVV10": -0.682, "rev-vdW-DF2": -0.567, "PBEsol": -0.846}}, "agreement_between_methods": ["The barrier for hopping spans 0.304 eV among these 4 methods, or 184% of their mean size.", "The adsorption energy spans 0.417 eV among these 4 methods, or 35% of their mean size.", "The adsorption energy in a structure with a surface bond to H opened spans 0.279 eV among these 3 methods, or 40% of their mean size.", "They agree on the sign of each energy that more than one of them gives."], "rates_per_second": {"about": "At 25, 100, 250 and 400 °C, for crossing one copy of that saddle from the site that its barrier counts from, by transition-state theory with no tunnelling or recrossing. Every method takes r²SCAN+rVV10's prefactors, which treat the adatom alone, on a held slab, as a quantum harmonic oscillator. The prefactors haven't been checked against measurements, and an error of 0.1 eV in a barrier changes a rate 49-fold at 25 °C and 5.6-fold at 400 °C.", "hopping, in the easiest direction": {"prefactor": "1.2e12, 1.2e12, 1.2e12, 1.2e12 (from vibrations of 1.2, 1.5 and 2.7 THz at the site, and 1.9 and 2.1 THz across the saddle)", "note": "The barrier is under 3 kT from 25 °C in HSE06, and from 400 °C in r²SCAN+rVV10 and rev-vdW-DF2. The motion is then no longer by separate hops, and the rate is only a scale.", "r²SCAN+rVV10": "3.6e9, 1.1e10, 4.3e10, 9.0e10", "rev-vdW-DF2": "1.5e9, 5.6e9, 2.6e10, 6.0e10", "PBEsol": "4.2e6, 5.2e7, 9.3e8, 4.5e9", "HSE06": "5.8e11, 6.7e11, 7.9e11, 8.6e11", "fastest_over_slowest": "1.4e5, 1.3e4, 8.5e2, 1.9e2"}, "hopping, in any other direction": {"prefactor": "1.0e12, 1.0e12, 1.0e12, 1.0e12 (from vibrations of 1.2, 1.5 and 2.7 THz at the site, and 1.5 and 3.1 THz across the saddle)", "r²SCAN+rVV10": "2.2e2, 1.9e4, 3.2e6, 5.3e7", "rev-vdW-DF2": "2.3e3, 1.2e5, 1.2e7, 1.5e8", "PBEsol": "3.1e2, 2.5e4, 3.9e6, 6.2e7", "HSE06": "9.8e5, 1.6e7, 3.8e8, 2.2e9", "fastest_over_slowest": "4.5e3, 8.3e2, 1.2e2, 41"}}, "routes_in_r²SCAN+rVV10": {"barrier for hopping, in the easiest direction": "The route runs along the dimer rows. On the corrected potential the route has 1 move, of 4.0 Å, and advances by (2.8, 2.8) Å.", "barrier for hopping, in any other direction": "The route runs across the dimer rows. On the corrected potential the route has 2 moves, of 4.9 and 4.9 Å, and advances by (5.7, -5.7) Å."}, "sites_and_saddles_in_r²SCAN+rVV10": {"lowest site": {"nearest_neighbours_A": "2 Ge at 2.79, 2 Ge at 2.97, 2 H at 2.99, 4 Ge at 3.05", "height_over_the_clean_slab's_outermost_atom_A": -1.8, "most_displaced_atom_of_the_slab": "H, by 0.13 Å", "adatom's_Bader_charge_e": 0.06, "adatom's_Hirshfeld_moment_muB": 0.0, "highest_filled_and_lowest_empty_level_at_the_sampled_k_points_from_the_vacuum_eV": {"HSE06+D3(BJ)": [-3.69, -3.48]}, "atoms_around_the_adatom_A": "Ag 0.00 0.00 0.00; Ge -1.96 1.95 0.41; Ge 1.95 -1.96 0.41; Ge 1.42 1.42 -2.19; Ge -1.42 -1.42 -2.19; H -1.64 1.63 1.89; H 1.63 -1.64 1.89; Ge -0.07 2.92 -0.87; Ge 2.92 -0.07 -0.87; Ge -2.93 0.07 -0.87; Ge 0.07 -2.93 -0.87; Ge 0.00 0.00 -3.65"}, "saddle of the hop in the easiest direction": {"energy_over_the_lowest_site_eV": 0.149, "nearest_neighbours_A": "1 Ge at 2.72, 1 Ge at 2.73, 1 Ge at 3.12", "height_over_the_clean_slab's_outermost_atom_A": -0.91, "most_displaced_atom_of_the_slab": "Ge, by 0.05 Å", "adatom's_Bader_charge_e": 0.04, "adatom's_Hirshfeld_moment_muB": 0.4, "cell's_moment_muB": 1.0, "highest_filled_and_lowest_empty_level_at_the_sampled_k_points_from_the_vacuum_eV": {"r²SCAN+rVV10": [-4.06, -3.73], "HSE06+D3(BJ)": [-4.03, -3.5]}, "adatom's_rough_share_of_the_motion_along_the_path": 0.98, "atoms_around_the_adatom_A": "Ag 0.00 0.00 0.00; Ge 1.48 -1.48 -1.74; Ge -1.48 1.49 -1.75; Ge 0.00 0.00 -3.12; H 0.16 -3.02 0.94; H -3.02 0.16 0.94; H 3.02 -0.15 0.94; H -0.15 3.03 0.94; Ge 0.54 -3.38 -0.51; Ge -3.38 0.54 -0.51; Ge 3.38 -0.53 -0.51; Ge -0.53 3.39 -0.51"}, "saddle of the hop in another direction": {"energy_over_the_lowest_site_eV": 0.572, "nearest_neighbours_A": "2 H at 1.93, 2 Ge at 2.84, 1 Ge at 3.14", "height_over_the_clean_slab's_outermost_atom_A": 0.43, "most_displaced_atom_of_the_slab": "H, by 0.15 Å", "adatom's_Bader_charge_e": 0.14, "adatom's_Hirshfeld_moment_muB": 0.37, "cell's_moment_muB": 1.0, "highest_filled_and_lowest_empty_level_at_the_sampled_k_points_from_the_vacuum_eV": {"r²SCAN+rVV10": [-3.79, -3.58], "HSE06+D3(BJ)": [-3.67, -3.35]}, "adatom's_rough_share_of_the_motion_along_the_path": 0.93, "atoms_around_the_adatom_A": "Ag 0.00 0.00 0.00; H -1.43 -1.25 -0.33; H 1.26 1.42 -0.34; Ge -1.89 -0.97 -1.87; Ge 0.98 1.89 -1.88; Ge 0.00 -0.01 -3.14; Ge -0.81 3.63 -1.85; Ge -3.64 0.82 -1.85; H -1.17 4.01 -0.41; H -4.01 1.18 -0.41"}, "other site 1": {"energy_over_the_lowest_site_eV": 0.526, "nearest_neighbours_A": "1 H at 1.64, 1 Ge at 2.53, 1 Ge at 2.67", "height_over_the_clean_slab's_outermost_atom_A": -0.41, "most_displaced_atom_of_the_slab": "H, by 2.84 Å, with its neighbours 1 Ag at 1.64 Å", "adatom's_Bader_charge_e": 0.08, "adatom's_Hirshfeld_moment_muB": 0.14, "cell's_moment_muB": 1.0, "highest_filled_and_lowest_empty_level_at_the_sampled_k_points_from_the_vacuum_eV": {"r²SCAN+rVV10": [-5.18, -4.63]}, "atoms_around_the_adatom_A": "Ag 0.00 0.00 0.00; H 0.77 -0.72 1.26; Ge -0.22 2.33 -0.97; Ge -1.23 0.42 -2.34; H -2.69 -0.92 0.38; Ge -3.10 -0.56 -1.06; H 3.28 -1.23 0.44; Ge 0.28 -1.09 -3.60; Ge 1.77 -2.56 -2.26; Ge 3.64 -1.60 -1.00; H 0.42 -4.06 0.43"}, "structure with a surface bond to H opened": {"found": "Apart from the search, by a relaxation that began with the atom inside such a bond. Here one Ge–H bond has gone from 1.54 to 3.89 Å, with that H 1.64 Å from the adatom. Any other method relaxed this structure. The adatom then moved by 1.1 Å in PBEsol, so the methods' structures may differ.", "nearest_neighbours_A": "1 H at 1.64, 1 Ge at 2.54, 1 Ge at 2.67", "height_over_the_clean_slab's_outermost_atom_A": -0.41, "most_displaced_atom_of_the_slab": "H, by 2.82 Å, with its neighbours 1 Ag at 1.64 Å", "adatom's_Hirshfeld_moment_muB": 0.14, "atoms_around_the_adatom_A": "Ag 0.00 0.00 0.00; H -0.68 0.76 1.29; Ge 2.34 -0.23 -0.96; Ge 0.43 -1.24 -2.33; H -0.91 -2.70 0.38; Ge -0.54 -3.11 -1.06; H -1.22 3.27 0.44; Ge -1.08 0.27 -3.59; Ge -2.55 1.76 -2.26; Ge -1.59 3.63 -1.00; H -4.04 0.41 0.43"}}, "in_the_other_searches": {"rev-vdW-DF2": {"lowest site": {"nearest_neighbours_A": "2 Ge at 2.80, 2 Ge at 3.01, 2 H at 3.02, 2 Ge at 3.04, 2 Ge at 3.05", "size_of_the_adatom's_moment_muB": 0.0}, "saddle of the easiest hop": {"nearest_neighbours_A": "2 Ge at 2.74, 2 H at 3.15, 2 H at 3.16, 1 Ge at 3.21", "size_of_the_adatom's_moment_muB": 0.34}}, "PBEsol": {"lowest site": {"nearest_neighbours_A": "2 Ge at 2.80, 2 Ge at 2.87, 4 Ge at 3.01", "size_of_the_adatom's_moment_muB": 0.0}, "saddle of the easiest hop": {"nearest_neighbours_A": "2 Ge at 2.65, 1 Ge at 3.00", "size_of_the_adatom's_moment_muB": 0.33}}}, "clean_surface": {"band_edges_on_a_Γ_centred_2x2_mesh_from_the_vacuum_eV": {"r²SCAN+rVV10": [-4.9, -3.54], "HSE06+D3(BJ)": [-5.07, -3.34]}, "the_same_at_the_k_points_of_the_adatom's_runs,_which_can_miss_the_edges": {"r²SCAN+rVV10": [-4.93, -3.54], "HSE06+D3(BJ)": [-5.11, -3.32]}}, "free_atom": {"moment_muB": {"r²SCAN+rVV10": 1.0, "rev-vdW-DF2": 1.0, "PBEsol": 1.0, "HSE06+D3(BJ)": 1.0}}, "notes_on_the_results": {"doubts": ["The search's lowest site opens no bond of the surface's caps. A separate start, with the atom inside one of the surface's bonds to H, ended with one Ge–H bond open, 0.53 eV higher in r²SCAN+rVV10. That is only a local minimum, and other such structures, which can be far lower, weren't sought.", "The search met a structure in which the atom has gone beneath the surface, or displaced or reacted with its atoms, and which is 0.28 eV lower in rev-vdW-DF2. So any barriers are those of a metastable adatom, and the barrier to that structure, which wasn't calculated, may be lower.", "At the lowest site the atom lies within the top layers, with six or more of their atoms around it, so it is no ordinary adatom.", "In r²SCAN+rVV10 the lowest site has partly filled or nearly touching levels, so the energy and moment there may depend on the cell and the k-mesh, and no polaron was sought.", "For the saddle of the hop in another direction, the program warned in HSE06+D3(BJ) of changed filling."]}, "run_times": ["r²SCAN+rVV10 relaxation of a clean slab (80 atoms): 104 s on 16 vCPUs (AMD EPYC).", "search for sites and paths on the learned potential PET-MAD-S v1.6.0 (81 atoms): 175 s on 8 vCPUs (Intel Xeon).", "r²SCAN+rVV10 single points that steer the search in the DFT code, 29 runs (81 atoms): 9 to 40 s each on one H100.", "search for sites and paths on the learned potential PET-MAD-S v1.6.0, corrected to the DFT points so far, 27 runs (81 atoms): 286 to 3,556 s each on 8 vCPUs (AMD EPYC, Intel Xeon).", "r²SCAN+rVV10 points that settle a minimum, and its search for lower states, in the DFT code, 7 runs (81 atoms): 46 to 98 s each on one H100.", "r²SCAN+rVV10 points that settle a saddle, and its search for lower states, in the DFT code, 9 runs (81 atoms): 33 to 149 s each on one H100.", "search for sites between the caps, on the learned potential PET-MAD-S v1.6.0 (81 atoms): 64 s on 16 vCPUs (AMD EPYC).", "search for sites between the caps, on the learned potential PET-OMat-S v1.0.0 (81 atoms): 34 s on 16 vCPUs (Intel Xeon).", "search for sites and paths on the learned potential PET-MAD-S v1.6.0, corrected to the DFT points so far, 10 runs (81 atoms): 299 to 1,276 s each on 16 vCPUs (AMD EPYC, Intel Xeon).", "r²SCAN+rVV10 single point of a clean slab, with the search for lower states, in the DFT code (80 atoms): 138 s on 16 vCPUs (AMD EPYC).", "r²SCAN+rVV10 states of a free atom in the DFT code (1 atoms): 31 s on 8 vCPUs (AMD EPYC).", "r²SCAN+rVV10 single point of a clean slab, for its band edges, in the DFT code (80 atoms): 9 s on one H200.", "rev-vdW-DF2 relaxation of a clean slab, 2 runs (80 atoms): 44 to 374 s each on 16 vCPUs (AMD EPYC 9755, Intel Xeon 6975P-C).", "rev-vdW-DF2 points that settle a minimum, and its search for lower states, in the DFT code, 7 runs (81 atoms): 34 to 53 s each on one H100.", "PBEsol relaxation of a clean slab, 2 runs (80 atoms): 28 to 129 s each on 16 vCPUs (Intel Xeon).", "PBEsol points that settle a minimum, and its search for lower states, in the DFT code, 4 runs (81 atoms): 25 to 67 s each on one H100.", "r²SCAN+rVV10 single points for the adatom's vibrations in the DFT code, 3 runs (81 atoms): 26 to 34 s each on one H100.", "rev-vdW-DF2 single point of a clean slab, with the search for lower states, in the DFT code (80 atoms): 160 s on 16 vCPUs (AMD EPYC).", "rev-vdW-DF2 states of a free atom in the DFT code (1 atoms): 23 s on 8 vCPUs (AMD EPYC).", "rev-vdW-DF2 points that settle a saddle, and its search for lower states, in the DFT code, 19 runs (81 atoms): 29 to 90 s each on one H100.", "rev-vdW-DF2 single points that steer the search in the DFT code, 47 runs (81 atoms): 9 to 23 s each on one H100.", "PBEsol single point of a clean slab, with the search for lower states, in the DFT code (80 atoms): 98 s on 16 vCPUs (Intel Xeon).", "PBEsol states of a free atom in the DFT code (1 atoms): 12 s on 8 vCPUs (AMD EPYC).", "PBEsol points that settle a saddle, and its search for lower states, in the DFT code, 10 runs (81 atoms): 29 to 138 s each on one H100.", "PBEsol single points that steer the search in the DFT code, 28 runs (81 atoms): 10 to 23 s each on one H100.", "HSE06+D3(BJ) single point of a clean slab, with the search for lower states, in the DFT code (80 atoms): 1,901 s on 32 vCPUs (AMD EPYC 9755).", "HSE06+D3(BJ) states of a free atom in the DFT code (1 atoms): 24 s on 8 vCPUs (AMD EPYC).", "HSE06+D3(BJ) single point of a clean slab, for its band edges, in the DFT code (80 atoms): 112 s on 32 vCPUs (AMD EPYC 9755).", "HSE06+D3(BJ) single points, with the search for lower states, in the DFT code, 2 runs (81 atoms): 147 to 163 s each on one H100."]}